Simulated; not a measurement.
{"formula": "KSrNb2O6F", "space_group": "Immm", "property": "refractive index and optical absorption", "method": {"name": "r²SCAN by independent particles, moved to HSE06's gap, without excitons, local fields, phonons or spin–orbit coupling", "program": "dft", "known_error": "In our tests on 54 crystals with direct gaps over 1.2 eV, it missed the refractive index measured below the gap by 3% on average, while Abbe numbers were about a quarter too high, and absorption near the edge was often only half the measured."}, "notes": ["The onsets share the error of HSE06's gap. In our tests on 25 oxides of early transition metals to which it gave 2 to 4 eV, HSE06 missed the measured gap, mostly an edge of absorption, by 0.4 eV on average, and was usually too wide.", "The remaining notes are on the crystal's structure and ground state.", "The gap in r²SCAN is typically 20 to 30% too narrow, by our tests."], "values": {"refractive_index_at_long_wavelengths": 1.9, "electronic_permittivity": 3.62, "refractive_index_at_589_nm": 1.95, "refractive_index_at_589_nm_by_polarisation": {"along a": 1.95, "along b": 1.96, "along c": 1.92}, "birefringence_at_long_wavelengths": 0.02, "birefringence_at_589_nm": 0.037, "abbe_number": 28, "onset_of_direct_absorption_at_1_per_μm_eV": 4.21, "onset_above_band_gap_eV": 0.81, "onset_of_direct_absorption_at_10_per_μm_eV": 4.42, "direct_absorption_at_589_nm_per_μm": 0, "efficiency_of_an_ideal_solar_cell_0.5_μm_thick_by_direct_absorption_percent": 0.0}, "structure": {"cell": {"a": 3.861, "b": 7.682, "c": 22.413}, "sites": [["K", "4i", 0, 0, 0.2351], ["Sr", "2a", 0, 0, 0], ["Sr", "2d", 0.5, 0, 0.5], ["Nb", "8l", 0, 0.2529, 0.3929], ["O", "4i", 0, 0, 0.4091], ["O", "4j", 0.5, 0, 0.0794], ["O", "8l", 0, 0.248, 0.0847], ["O", "8l", 0, 0.2743, 0.3146], ["F", "4h", 0, 0.2321, 0.5]], "relaxed_in": "r²SCAN", "starting_structure": "a measured one from the Crystallography Open Database"}, "ground_state": {"method": "r²SCAN", "program": "dft", "energy_above_hull_meV_per_atom": 1, "magnetic_order": "none"}, "notes_on_the_results": {"notes": ["Every transition is moved up by 1.00 eV, which makes the least direct gap 4.21 eV, as in HSE06. The band gap in HSE06 is 3.40 eV, and without phonons nothing is absorbed between the two.", "The transition across r²SCAN's least direct gap, at Γ, is allowed: its Kane energy 2|p|²/m is 1.48 eV, as a mean over polarisations (2.2 along a, 2.2 along b and 0.00 along c). Several states lie at each end, and the Kane energy is summed over those at one end.", "Some polarisation reaches 1 per μm at 4.21 eV, and at 6.00 eV all of them do, a spread of 1.79 eV. By axis, it is first reached at 4.21 eV along a, 4.21 eV along b and 6.00 eV along c.", "Up to 11 eV, the mean ε₂, smoothed, has peaks of 2.2 at 6.0 eV, 5.9 at 7.0 eV, 4.7 at 7.8 eV and 4.7 at 10.2 eV."]}, "run_times": {"this_property": ["HSE06 single point (22 atoms, 36 k-points): 27 s on 16 vCPUs (AMD EPYC).", "r²SCAN single point with independent-particle optics, 2 runs (22 atoms, 48 k-points): 32 s (1 k-point for the optics, 66 empty bands) and 7.7 min (100 empty bands) on 4 vCPUs (AMD EPYC).", "Together these used 40 vCPU-minutes."]}}